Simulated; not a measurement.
{"formula": "Hg2Nb2O7", "space_group": "Fd-3m", "property": "lattice thermal conductivity", "of": {"temperature_K": 300}, "method": {"name": "harmonic phonons by finite displacements in r²SCAN", "program": "Our DFT code for the forces and phonopy 4.13 for the interpolation, with our own scripts for the force constants and sums", "known_error": "In our tests of r²SCAN, 11 of 136 crystals with a measured structure had an imaginary mode, and in 7 crystals whose lowest mode was at 20i to 73i cm⁻¹, VASP's lay within 9 cm⁻¹ of it."}, "notes": ["The values leave out spin–orbit coupling."], "caution": "Some of these results are doubtful; see the notes after them.", "structure": {"origin_choice": 2, "cell": {"a": 10.483}, "sites": [["Hg", "16c", 0, 0, 0], ["Nb", "16d", 0.5, 0.5, 0.5], ["O", "8a", 0.125, 0.125, 0.125], ["O", "48f", 0.4351, 0.125, 0.125]], "relaxed_in": "r²SCAN", "starting_structure": "a calculated one from the Materials Project"}, "values": {"conductivity_W_per_m_K": null}, "ground_state": {"method": "r²SCAN", "program": "our DFT code", "energy_above_hull_meV_per_atom": 0, "magnetic_order": "none"}, "notes_on_the_results": {"notes": ["No conductivity was calculated, since the Boltzmann equation needs every phonon to be real.", "There are imaginary modes at 3 of the 3 wavevectors that were calculated. The lowest calculated mode is 108i cm⁻¹ at Γ. It has 53% of its kinetic energy on O and 43% on Nb. O moves furthest. So the crystal would distort at 0 K, unless zero-point motion prevents it. Heat can make such a structure stable, which harmonic phonons can't show.", "The remaining notes are on the crystal's structure and ground state.", "At its size, the gap in r²SCAN is typically 20 to 40% too narrow, by our tests, and can be under half the real one."]}, "run_times": {"this_property": ["Our DFT code, r²SCAN single point (22 atoms, 128 k-points): 15 s on 4 vCPUs (AMD EPYC).", "Our DFT code, r²SCAN single point, 19 runs: from 13 s (22 atoms, 128 k-points) to 54 s (44 atoms, 64 k-points) on 16 vCPUs (AMD EPYC), summing to 12 min.", "Our DFT code, r²SCAN DFPT permittivity and Born charges with their ground state (22 atoms, 4×4×4 k-mesh, further k-points of its own for the field's response): 25 s on 16 vCPUs (AMD EPYC).", "phonopy, phonon spectrum and thermal properties from given force constants (22 atoms): 3 s on 4 vCPUs (AMD EPYC).", "phonopy, phonon density of states from given force constants (22 atoms): 2 s on 4 vCPUs (AMD EPYC).", "Together these used 3.4 vCPU-hours."]}}